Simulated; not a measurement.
{"formula": "Li2SrZn2Ge2", "space_group": "R-3m", "property": "relaxed structure and formation energy", "method": {"name": "r²SCAN", "program": "dft", "known_error": "On alloys and other crystals with few anions or none in our tests, it missed measured formation enthalpies by 0.05 eV per atom and volumes by 1.5% on average. Its competing phases and elements may have used any of our builds. Put on one zero, their energies agreed within 0.13 meV per atom in nine of ten, but about one magnetic run in fifty ended in another state."}, "notes": ["The hull is built from a list of measured and predicted phases of these elements, in the same method. Most of those were relaxed by a learned potential and then loosely by DFT, which in a few left the potential's cell as it was.", "The states at the Fermi level are averaged over about 0.1 eV.", "Our list of phases has no other structure of this formula, so none was compared."], "structure": {"cell": {"a": 4.286, "c": 25.588}, "sites": [["Li", "6c", 0, 0, 0.1401], ["Sr", "3a", 0, 0, 0], ["Zn", "6c", 0, 0, 0.4293], ["Ge", "6c", 0, 0, 0.2473]], "relaxed_in": "r²SCAN", "before_relaxation": {"source": "a calculated one from the Alexandria database", "space_group": "R-3m", "cell": {"a": 4.317, "c": 25.449}, "sites": [["Li", "6c", 0, 0, 0.1418], ["Sr", "3a", 0, 0, 0], ["Zn", "6c", 0, 0, 0.4352], ["Ge", "6c", 0, 0, 0.2484]]}}, "values": {"formation_energy_eV_per_atom": -0.505, "energy_above_hull_meV_per_atom": 0, "cohesive_energy_eV_per_atom": 2.74, "band_gap_eV": 0.0, "states_at_fermi_level_per_eV_per_atom": 0.2, "unenhanced_sommerfeld_coefficient_mJ_per_K2_per_mol_of_atoms": 0.46, "density_g_per_cm3": 4.62, "volume_Å3_per_atom": 19.39, "magnetic_order": "none", "dimensions_of_bonding": 3, "is_polar": false, "nearest_neighbours_Å": {"Zn–Ge": 2.49, "Li–Zn": 2.72, "Sr–Ge": 3.31}, "neighbours": {"Li": "3 Zn at 2.72 Å, 4 Ge (1 at 2.74 and 3 at 2.83 Å), 3 Li at 2.82 Å and 1 Sr at 3.58 Å [3 more Zn at 3.51 Å]", "Sr": "6 Ge at 3.31 Å, 6 Zn at 3.49 Å and 2 Li at 3.58 Å", "Zn": "3 Ge at 2.49 Å, 3 Li at 2.72 Å and 3 Sr at 3.49 Å", "Ge": "3 Zn at 2.49 Å, 4 Li (1 at 2.74 and 3 at 2.83 Å) and 3 Sr at 3.31 Å"}, "shortest_distances_of_other_pairs_Å": {"Zn–Zn": 3.62}, "lowest_mixture_of_other_formulas": [{"formula": "Li2ZnGe", "space_group": "P-3m1", "share_of_atoms": 0.571, "formation_energy_eV_per_atom": -0.386, "structure_is_from": "the Materials Project"}, {"formula": "SrZnGe", "space_group": "P6_3/mmc", "share_of_atoms": 0.429, "formation_energy_eV_per_atom": -0.63, "structure_is_by_analogy": true}], "energy_above_that_mixture_meV_per_atom": -15}, "notes_on_the_results": {"notes": ["DFT reaches this structure both by itself and after a learned potential has taken the relaxation's first steps. No distortion of lower symmetry was looked for, except any that an order of spins or orbitals brings, so the crystal may be unstable against one.", "The formation energy is relative to bcc Li, fcc Sr (ferromagnetic in r²SCAN, unlike the real metal; the moments lower that metal by about 8 meV per Sr atom), hcp Zn and diamond Ge.", "The relaxed crystal is itself among the listed phases, one from Alexandria.", "No moments survive from a start with parallel spins.", "It has no gap, as the valence and conduction bands overlap, by at least 0.68 eV."]}, "run_times": {"relaxation_and_ground_state": ["The learned potential PET-MAD, first guess at the structure, which DFT may not use (7 atoms): 11 s on 4 vCPUs (AMD EPYC).", "r²SCAN single point, 5 runs (7 atoms): from 4 s (81 k-points, spin-polarised) to 16 s (256 k-points, spin-polarised, light settings) on 4 vCPUs, summing to 43 s.", "r²SCAN relaxation, 2 runs (7 atoms, 6 steps): 12 s (128 k-points) and 14 s (338 k-points) on 4 vCPUs (Intel Xeon).", "r²SCAN single point with band energies, 3 runs (7 atoms, 392 k-points): from 6 s (bands at 12 k-points) to 29 s (bands at 541 k-points) on 4 vCPUs, summing to 63 s.", "r²SCAN single point with band energies (7 atoms, 392 k-points, bands at 38 k-points): 3 s on 16 vCPUs (AMD EPYC).", "Together these used 10 vCPU-minutes."]}}